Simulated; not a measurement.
{"formula": "Cu2Cr3SbS8", "space_group": "R-3m", "property": "magnetic moments under pressure", "method": {"name": "r²SCAN, from cells of slightly less and more volume with the shape and atoms relaxed, at 0 K", "program": "dft", "known_error": "In our tests of r²SCAN on three strongly magnetic metals, the net moment's fall with pressure was within 12% of the measured one in two of them, but three times too small in YFe₂, and in 29 crystals whose d ln m/d ln V was 1 or more, another meta-GGA found no magnetic order in half, and typically differed by a factor of two in the rest."}, "notes": ["The values leave out spin–orbit coupling.", "The remaining notes are on the crystal's structure and ground state.", "r²SCAN can give a metal moments that are too large, or that the real one lacks, and can choose the wrong order."], "caution": "The crystal's structure or ground state is in some doubt; see the notes after the results.", "values": {"log_moment_slope_with_log_volume": 0.49, "hydrostatic_bulk_modulus_GPa": 92.6}, "structure": {"cell": {"a": 7.051, "c": 17.534}, "sites": [["Cu", "6c", 0, 0, 0.3702], ["Cr", "9d", 0.5, 0, 0.5], ["Sb", "3a", 0, 0, 0], ["S", "6c", 0, 0, 0.2406], ["S", "18h", 0.162, 0.838, 0.0898]], "relaxed_in": "r²SCAN", "starting_structure": "a calculated one from the Materials Project"}, "ground_state": {"method": "r²SCAN", "program": "dft", "energy_above_hull_meV_per_atom": 0, "magnetic_order": "antiferromagnetic"}, "notes_on_the_results": {"notes": ["With 2% less and more volume (steps of 0.02 in ln V), and the shape and atoms relaxed, in the same magnetic order, the pressure changes by +1.94 and −1.77 GPa, which is a bulk modulus of 92.6 GPa. Each 1% of volume changes a by 0.35% and c by 0.29%.", "The integral of the spin density's size, which is 0.73 μB per atom, changes by −0.97% when squeezed and by +0.99% when stretched, so d ln m/d ln V is 0.49.", "The remaining notes are on the crystal's structure and ground state.", "The ground state's bands, in r²SCAN, touch or overlap only slightly, and that functional can close a real gap."]}, "run_times": {"this_property": ["r²SCAN relaxation in a fixed cell, 5 runs (28 atoms, 196 k-points, spin-polarised): from 21 s (1 step) to 52 s (4 steps) on 16 vCPUs (AMD EPYC), summing to 3.4 min."]}}